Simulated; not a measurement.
{"formula": "Y3TaO7", "space_group": "C222_1", "property": "surface energy and band edges", "of": {"face": "(0 0 1)", "terminations": ["O, with O at 0.13 Å and YTa at 0.31 Å beneath it as cut", "Y2O3, with O at 1.54 Å beneath it as cut"]}, "method": {"name": "r²SCAN on a slab", "program": "dft"}, "notes": ["The cut breaks 15.2 Y–O (2.26 to 2.41 Å) and 2.5 Ta–O (1.99 Å) bonds per nm², for the two new faces together.", "The slab's two sides differ, so its energy and stress are their means, and any pair of numbers is in the order of the terminations.", "The slab is bare and stoichiometric. A learned potential (PET-OMat) chose its cut and starting positions, from which r²SCAN relaxed it, with its middle held.", "The values leave out spin–orbit coupling.", "The remaining notes are on the crystal's structure and ground state.", "In a wide-gap oxide of Ti, V, Nb, Ta, Mo or W, the gap in r²SCAN is typically 0 to 15% below the measured edge of absorption, by our tests."], "caution": "Some of these results are doubtful; see the notes after them.", "structure": {"cell": {"a": 7.506, "b": 10.491, "c": 7.431}, "sites": [["Y", "4a", -0.0327, 0, 0], ["Y", "8c", 0.2328, 0.2675, 0.2579], ["Ta", "4a", 0.4982, 0, 0], ["O", "4b", 0, 0.1396, 0.25], ["O", "4b", 0, 0.4331, 0.25], ["O", "4b", 0, 0.8711, 0.25], ["O", "8c", 0.1803, 0.3717, 0.5423], ["O", "8c", 0.2046, 0.3772, 0.9755]], "relaxed_in": "r²SCAN", "starting_structure": "a measured one from the Crystallography Open Database", "slab": {"atoms": 66, "thickness_A": 22.3, "surface_cell": {"a": 6.45, "b": 6.45, "gamma": 108.8}}}, "values": {"mean_surface_energy_J_per_m2": null, "ionisation_energy_eV": null, "electron_affinity_eV": null}, "ground_state": {"method": "r²SCAN", "program": "dft", "energy_above_hull_meV_per_atom": 0, "magnetic_order": "none"}, "notes_on_the_results": {"notes": ["More than 3.5 Å below the face, neighbouring atoms move 0.6 Å against each other as the slab relaxes, so it may no longer be a piece of this crystal. So its figures are unreliable, and none is given as a value."], "on_the_method": {"known_error": "None applies, since it gives no value."}}, "run_times": {"this_property": ["The learned potential PET-OMat, first guess at the structure, which DFT may not use (22 atoms): 11 s on 4 vCPUs (AMD EPYC).", "The learned potential PET-OMat, screening and relaxations of candidate slabs, 4 runs: from 2.4 min (at most 200 atoms, 1 face) to 6.5 min (at most 128 atoms, 13 faces) on 16 vCPUs, summing to 14 min.", "r²SCAN relaxation in a fixed cell, 6 runs (cell with vacuum): from 1.7 min (44 atoms, 9 k-points, 7 steps) to 22 min (132 atoms, 6 k-points, 8 steps) on 16 vCPUs (AMD EPYC), summing to 49 min.", "r²SCAN single point, 9 runs (cell with vacuum): from 30 s (88 atoms, 2 k-points) to 2.6 min (132 atoms, 6 k-points) on 16 vCPUs (AMD EPYC), summing to 10 min.", "r²SCAN single point, 4 runs: from 20 s (22 atoms, 48 k-points) to 55 s (44 atoms, 4 k-points, cell with vacuum) on 4 vCPUs (AMD EPYC), summing to 2.3 min.", "r²SCAN single point with band energies, 3 runs (cell with vacuum): from 2.2 min (66 atoms, 16 k-points, bands at 20 k-points) to 16 min (132 atoms, 6 k-points, bands at 14 k-points) on 16 vCPUs (AMD EPYC), summing to 20 min.", "r²SCAN single point with band energies, 2 runs (22 atoms, bands at 1 k-point): 18 s (3×3×3 k-mesh) and 21 s (36 k-points) on 4 vCPUs (AMD EPYC).", "HSE06 single point with band energies (22 atoms, 3×3×3 k-mesh, bands at 4 k-points): 90 s on 16 vCPUs (Intel Xeon).", "HSE06 single point (88 atoms, 2 k-points, cell with vacuum): 13 min on 32 vCPUs (AMD EPYC).", "HSE06 single point (44 atoms, 4 k-points, cell with vacuum): 5.7 min on 16 vCPUs (AMD EPYC).", "Together these used 34 vCPU-hours.", "These runs were for 3 cuts of its faces together."]}}